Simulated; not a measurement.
{"formula": "LaBi3Se6", "space_group": "P2_1/m", "property": "spin–orbit splittings at the band edges", "method": {"name": "r²SCAN with spin–orbit coupling", "program": "dft", "known_error": "In our tests on 11 semiconductors with no atom heavier than tellurium, r²SCAN's split-off energies were typically 5% under the measured ones (in Carrier and Wei, arXiv:cond-mat/0403409), while its gaps are usually too narrow, and its spin splittings have had only one test against measurement (Sakano et al., arXiv:1205.3005)."}, "notes": ["The bands, and so the gap, were made self-consistent with spin–orbit coupling, with no atom moved.", "The crystal has an inversion, which with time reversal keeps every level twofold, so no band's spins are split.", "Coordinates of k are in the reciprocal axes of the conventional cell.", "The remaining notes are on the crystal's structure and ground state.", "Without spin–orbit coupling, the gap in r²SCAN+rVV10 of a compound of Pb, Bi or Po can be far wider than the real one, as it is in PbTe and Bi₂Te₃.", "With spin–orbit coupling a gap in r²SCAN+rVV10 is usually too narrow, so it needn't be nearer the real one than the gap without."], "caution": "The crystal's structure or ground state is in some doubt; see the notes after the results.", "structure": {"cell": {"a": 12.213, "b": 4.164, "c": 12.117, "beta": 108.36}, "sites": [["La", "2e", 0.1918, 0.25, 0.0419], ["Bi", "2e", 0.3385, 0.25, 0.4434], ["Bi", "2e", 0.5978, 0.25, 0.1505], ["Bi", "2e", 0.9711, 0.25, 0.6905], ["Se", "2e", 0.1193, 0.25, 0.4758], ["Se", "2e", 0.2439, 0.25, 0.8015], ["Se", "2e", 0.5723, 0.25, 0.3958], ["Se", "2e", 0.6065, 0.25, 0.9229], ["Se", "2e", 0.7701, 0.25, 0.7508], ["Se", "2e", 0.9669, 0.25, 0.1111]], "relaxed_in": "r²SCAN+rVV10", "starting_structure": "a calculated one from the Alexandria database"}, "values": {"r²SCAN_gap_without_the_coupling_eV": 1.32, "r²SCAN_gap_with_the_coupling_eV": 0.59, "valence_top_at": "zone-boundary point k = (0, 0, 0.5)", "conduction_bottom_at": "zone-boundary point k = (0.5, 0, 0)", "valence_spin_splitting_meV": 0, "valence_spin_splitting_coefficient_α_eV_Å": 0, "conduction_spin_splitting_meV": 0, "conduction_spin_splitting_coefficient_α_eV_Å": 0}, "ground_state": {"method": "r²SCAN+rVV10", "program": "dft", "energy_above_hull_meV_per_atom": 3, "magnetic_order": "none"}, "notes_on_the_results": {"notes": ["Without the coupling, neither edge is a threefold level that lies clear of the other bands, so no split-off energy is given.", "The remaining notes are on the crystal's structure and ground state.", "The ground state's band edges weren't searched for again with spin–orbit coupling, so its gap with that may be too wide."]}, "run_times": {"this_property": ["r²SCAN single point (20 atoms, 18 k-points): 16 s on 4 vCPUs (AMD EPYC).", "r²SCAN single point (20 atoms, 81 k-points): 19 s on 16 vCPUs (Intel Xeon).", "r²SCAN single point with band energies, 2 runs (20 atoms, 18 k-points): 16 s (bands at 34 k-points) and 33 s (bands at 67 k-points) on 16 vCPUs (AMD EPYC).", "r²SCAN single point with band energies (20 atoms, 18 k-points, bands at 11 k-points): 26 s on 4 vCPUs (AMD EPYC).", "r²SCAN+SOC single point with band energies (20 atoms, 18 k-points, with a search for the band edges over many further k-points): 47 s on 16 vCPUs (AMD EPYC).", "Together these used 33 vCPU-minutes."]}}